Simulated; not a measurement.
{"formula": "(C4H10N2)(C6H6O2)", "space_group": "P-1", "property": "orbital make-up of the electronic states", "method": {"name": "r²SCAN+rVV10, with Löwdin's projections of the states", "program": "our DFT code", "known_error": "In our tests on 61 crystals, our DFT code and VASP agreed within 0.05 eV on a centre and 1 point on a share nine times in ten, but another choice of orbitals often changes a share by 10 to 60% of itself, and typically moves a centre by 0.1 eV, or by 0.3 for an early metal's d and 0.7 for a metal's p."}, "notes": ["Our DFT code projects the states on free atoms' orbitals, made orthogonal by Löwdin's method, and our own script averages over energy, so counts and shares are approximate.", "A shell's centre is the mean energy of the middle 80% of its filled states, over all its element's atoms, and its marks are the means around their 10% and 90% points. Its count includes its share of the bonds, so a formally empty shell has one too.", "Energies are from the valence-band top, and states are counted down to −12 eV. A shell may have gaps between its marks, so its centre is a mean and needn't be a level. Weight in a distant band can pull a mark far out, and the centre too.", "The shares of the highest filled and the lowest empty state are means over any states that are degenerate with them. Those within 0.3 eV can differ, since a flatter band nearby can outweigh that state.", "The rest of the states lies in shells that aren't named, such as most elements' outer s, or in no orbital, as between the atoms.", "The remaining notes are on the crystal's structure and ground state.", "In a crystal of molecules, the gap in r²SCAN+rVV10 was typically 35 to 45% narrower than by G₀W₀ in our tests."], "caution": "Some of these results are doubtful; see the notes after them.", "structure": {"cell": {"a": 5.445, "b": 6.756, "c": 7.116, "alpha": 100.19, "beta": 113.47, "gamma": 90.13}, "sites": [["C", "2i", -0.0051, 0.2114, 0.0713], ["C", "2i", 0.1407, 0.1325, 0.9332], ["C", "2i", 0.3501, 0.5237, 0.6204], ["C", "2i", 0.3847, 0.6831, 0.5295], ["C", "2i", 0.4648, 0.3436, 0.5915], ["H", "2i", 0.0977, 0.3529, 0.1758], ["H", "2i", 0.1615, 0.0503, 0.3055], ["H", "2i", 0.1333, 0.237, 0.8303], ["H", "2i", 0.2097, 0.7589, 0.0271], ["H", "2i", 0.1831, 0.8716, 0.6522], ["H", "2i", 0.2319, 0.5407, 0.7132], ["H", "2i", 0.352, 0.1193, 0.0316], ["H", "2i", 0.4331, 0.2179, 0.6573], ["O", "2i", 0.2832, 0.8635, 0.5557], ["N", "2i", 0.0245, 0.9332, 0.8026]], "relaxed_in": "r²SCAN+rVV10", "starting_structure": "a measured one from the Crystallography Open Database"}, "values": {"filled_shells": {"C 2p": {"electrons_per_atom": 2.8, "centre_eV": -5.6, "lower_mark_eV": -9.5, "upper_mark_eV": -1.7}, "H 1s": {"electrons_per_atom": 0.6, "centre_eV": -6.19, "lower_mark_eV": -10.3, "upper_mark_eV": -3.6}, "O 2p": {"electrons_per_atom": 4.7, "centre_eV": -4.97, "lower_mark_eV": -9.5, "upper_mark_eV": -1.3}, "N 2p": {"electrons_per_atom": 3.6, "centre_eV": -5.1, "lower_mark_eV": -9.5, "upper_mark_eV": -1.0}}, "shares_within_0.3_eV_of_the_valence_band_top_percent": {"C 2p": 62, "O 2p": 36, "the rest": 2}, "shares_within_0.3_eV_of_the_conduction_band_bottom_percent": {"C 2p": 89, "H 1s": 2, "N 2p": 1, "the rest": 8}, "shares_of_the_highest_filled_state_percent": {"C 2p": 62, "O 2p": 36, "the rest": 2}, "shares_of_the_lowest_empty_state_percent": {"C 2p": 89, "H 1s": 2, "the rest": 8}}, "ground_state": {"method": "r²SCAN+rVV10", "program": "our DFT code", "energy_above_hull_meV_per_atom": 145, "magnetic_order": "none"}, "notes_on_the_results": {"notes": ["What a shell has below the lowest energy that is counted, as in the 2s bands of N, O and F, is left out, so its count can be short. That limit may run through a band here, so the marks and centres of H 1s may depend on it."]}, "run_times": {"this_property": ["Our DFT code, r²SCAN+rVV10 single point with density of states (30 atoms, 80 k-points, 891-point k-mesh for the density of states): 54 s on 16 vCPUs (Intel Xeon)."]}}